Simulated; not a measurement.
{"formula": "Sr4BiO6", "space_group": "R-3c", "property": "magnetic moments under pressure", "method": {"name": "r²SCAN, from cells of slightly less and more volume with the shape and atoms relaxed, at 0 K", "program": "dft", "known_error": "In our tests of r²SCAN on three strongly magnetic metals, the net moment's fall with pressure was within 12% of the measured one in two of them, but three times too small in YFe₂, and in 29 crystals whose d ln m/d ln V was 1 or more, another meta-GGA found no magnetic order in half, and typically differed by a factor of two in the rest."}, "notes": ["The values leave out spin–orbit coupling.", "The remaining notes are on the crystal's structure and ground state.", "Without a U, r²SCAN can turn an insulating oxide or halide with moments into a metal.", "r²SCAN can give a metal moments that are too large, or that the real one lacks, and can choose the wrong order."], "caution": "The crystal's structure or ground state is in some doubt; see the notes after the results.", "structure": {"cell": {"a": 10.137, "c": 12.242}, "sites": [["Sr", "6a", 0, 0, 0.25], ["Sr", "18e", 0.3562, 0, 0.25], ["Bi", "6b", 0, 0, 0], ["O", "36f", 0.0323, 0.1936, 0.3924]], "relaxed_in": "r²SCAN", "starting_structure": "a calculated one from the Alexandria database"}, "values": {"log_moment_slope_with_log_volume": 0.04, "hydrostatic_bulk_modulus_GPa": 80.6}, "ground_state": {"method": "r²SCAN", "program": "dft", "energy_above_hull_meV_per_atom": 93, "magnetic_order": "ferromagnetic", "kind_of_order_is_decided_in_this_method": false}, "notes_on_the_results": {"notes": ["With 2% less and more volume (steps of 0.02 in ln V), and the shape and atoms relaxed, in the same magnetic order, the pressure changes by +1.70 and −1.52 GPa, which is a bulk modulus of 80.6 GPa. Each 1% of volume changes a by 0.40% and c by 0.20%.", "The integral of the spin density's size, which is 0.10 μB per atom, changes by −0.09% when squeezed and by +0.06% when stretched, so d ln m/d ln V is 0.04. The net moment changes by +0.001 and −0.001 μB per formula unit.", "The remaining notes are on the crystal's structure and ground state.", "The magnetic order is undecided, since no order with opposed spins was tried.", "The ground state's Fermi level lies about 0.9 eV above a gap of about 1.1 eV, with 2 electrons between them for every 22 atoms, and about 0.7 eV below a gap of about 1.9 eV, with 2 holes between them for every 22 atoms.", "By the formula's charges, its Bi has a partly filled s shell, so in the real crystal those ions may split into two valences, and have no moments. In our tests the lowest forms of BaBiO₃, SrBiO₃ and BiO₂ had two Bi sites and no moments."]}, "run_times": {"this_property": ["r²SCAN relaxation in a fixed cell, 5 runs (22 atoms, 256 k-points, spin-polarised): from 26 s (2 steps) to 40 s (3 steps) on 16 vCPUs (AMD EPYC), summing to 2.7 min."]}}